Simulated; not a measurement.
{"formula": "Mg3FeAl8Si10O36", "space_group": "C2", "property": "refractive index and optical absorption", "method": {"name": "r²SCAN+U by independent particles, moved to HSE06's gap, without excitons, local fields, phonons or spin–orbit coupling", "program": "dft", "known_error": "We have no test on magnets, and in our tests on 54 other crystals with direct gaps over 1.2 eV, it missed the refractive index measured below the gap by 3% on average."}, "notes": ["In a magnet one shift for all transitions is crude, and those within an ion's own shell, which colour many such crystals, are missing.", "The onsets share the error of HSE06's gap. In our tests on 44 magnetic insulators of 3d metals, HSE06 missed the measured gap, mostly an edge of absorption, by 0.7 eV on average, and was usually too wide.", "The remaining notes are on the crystal's structure and ground state.", "In our tests on oxides, the gap in r²SCAN with a U missed measured ones by 0.5 eV on average, and was about as often too wide as too narrow.", "r²SCAN+U can choose the wrong magnetic order, or give one to a crystal that really has none."], "caution": "The crystal's structure or ground state is in some doubt; see the notes after the results.", "structure": {"cell": {"a": 9.755, "b": 17.137, "c": 9.352, "beta": 89.9}, "sites": [["Mg", "2a", 0, 0.0002, 0], ["Mg", "2a", 0, 0.3251, 0], ["Mg", "2b", 0, 0.3253, 0.5], ["Fe", "2b", 0, -0.0002, 0.5], ["Al", "4c", 0.1917, 0.2133, 0.7506], ["Al", "4c", 0.1923, 0.1122, 0.2495], ["Al", "4c", 0.247, 0.412, 0.5005], ["Al", "4c", 0.2508, 0.4122, 1.0003], ["Si", "2a", 0, 0.1627, 0], ["Si", "2b", 0, 0.1645, 0.5], ["Si", "4c", 0.0789, 0.4699, 0.7518], ["Si", "4c", 0.0779, 0.8543, 0.2496], ["Si", "4c", 0.236, 0.5274, 0.2486], ["Si", "4c", 0.2378, 0.7979, 0.7497], ["O", "4c", 0.0773, 0.4998, 0.2438], ["O", "4c", 0.0803, 0.8278, 0.7485], ["O", "4c", 0.0831, 0.1004, 0.0993], ["O", "4c", 0.083, 0.2263, 0.6002], ["O", "4c", 0.0838, 0.2252, 0.9016], ["O", "4c", 0.0864, 0.1026, 0.4031], ["O", "4c", 0.1006, 0.415, 0.61], ["O", "4c", 0.1039, 0.4147, 0.8922], ["O", "4c", 0.1023, 0.9097, 0.1091], ["O", "4c", 0.1055, 0.9073, 0.3928], ["O", "4c", 0.1876, 0.539, 0.7502], ["O", "4c", 0.1835, 0.7838, 0.2473], ["O", "4c", 0.1895, 0.3362, 0.1089], ["O", "4c", 0.188, 0.3354, 0.392], ["O", "4c", 0.1889, 0.9888, 0.8917], ["O", "4c", 0.1972, 0.9887, 0.6077], ["O", "4c", 0.2514, 0.6189, 0.2497], ["O", "4c", 0.2478, 0.706, 0.7515]], "relaxed_in": "r²SCAN+U (U = 2.5 eV on Fe)", "starting_structure": "a calculated one from the Materials Project"}, "values": {"refractive_index_at_long_wavelengths": 1.52, "electronic_permittivity": 2.32, "refractive_index_at_589_nm": 1.53, "refractive_index_at_589_nm_by_polarisation": {"along c": 1.53, "along a": 1.53, "along b": 1.54}, "birefringence_at_long_wavelengths": 0.013, "birefringence_at_589_nm": 0.013, "abbe_number": 73, "onset_of_direct_absorption_at_1_per_μm_eV": 6.31, "onset_above_band_gap_eV": 2.08, "onset_of_direct_absorption_at_10_per_μm_eV": 8.07, "direct_absorption_at_589_nm_per_μm": 0, "efficiency_of_an_ideal_solar_cell_0.5_μm_thick_by_direct_absorption_percent": 0.0}, "ground_state": {"method": "r²SCAN+U", "program": "dft", "energy_above_hull_meV_per_atom": 3, "magnetic_order": "ferromagnetic", "kind_of_order_is_decided_in_this_method": false}, "notes_on_the_results": {"notes": ["Every transition is moved up by 0.72 eV, which makes the least direct gap 4.23 eV, as in HSE06. That is also its band gap.", "The transition across r²SCAN+U's least direct gap, at Γ, is forbidden or nearly so: its Kane energy 2|p|²/m is under 0.01 eV. No transition at that point up to 3.0 eV higher has a mean Kane energy of 1 eV.", "Direct absorption that is under 1 per μm, but can still matter in a thick piece, begins at the least direct gap of 4.23 eV.", "Some polarisation reaches 1 per μm at 6.21 eV, and each has done so by 6.45 eV. But they don't all reach it at once until 7.07 eV.", "The remaining notes are on the crystal's structure and ground state.", "The magnetic order is undecided, since the lowest states are too close to rank with confidence. The spins lie 9.4 Å or more apart and hardly couple, so they would be paramagnetic at all but the lowest temperatures."]}, "run_times": {"this_property": ["HSE06 single point with band energies (58 atoms, 8 k-points, bands at 2 k-points, spin-polarised): 1.8 min on 32 vCPUs (AMD EPYC).", "r²SCAN+U single point with independent-particle optics (58 atoms, 4×4×4 k-mesh, 339 bands, k·p interpolation between the k-points, spin-polarised): 5.0 min on 16 vCPUs (AMD EPYC).", "r²SCAN+U single point with independent-particle optics (58 atoms, 4×4×4 k-mesh, 1 k-point for the optics, 103 empty bands, spin-polarised): 6.2 min on 16 vCPUs (AMD EPYC).", "Together these used 3.9 vCPU-hours."]}}